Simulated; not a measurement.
{"what": "The passage of one Al atom through monolayer 1H-WSe₂ with two neighbouring empty Se columns.", "series": ["Metals through monolayer 1H-WSe₂ with two neighbouring empty Se columns (the metal changes)", "Al through openings in monolayer 1H-WSe₂ (the opening changes)"], "method": "Plane-wave PAW DFT in our DFT code, with a smooth cutoff about 450 eV, Gaussian smearing of 0.01 eV, a dipole correction and a search for lower electronic states at each minimum and top. Structures, and every value that names no other method, are from r²SCAN+rVV10 on Γ alone, at its own lattice constant. The values of HSE06+rVV10, rev-vdW-DF2, RPBE are single points at those structures, and not their own minima or saddles. HSE06's rVV10 has our DFT code's own fitted damping. RPBE has no dispersion. Each value under energies includes the change that r²SCAN+rVV10 gave on a Γ-centred 3×3 k-mesh. The periodic cell is neutral, with one guest, and the sheet free-standing, with no substrate, metal film or field. Energies are static, with no zero-point or thermal terms, and with collinear spin and no spin–orbit coupling.", "search": "The learned potential PET-MAD-S 1.6 proposed the structures: it dropped the atom on up to ten spots of each face (or of one, where they're alike) and put it at 16 random places in the sheet, all within 3.1 Å of the defect's middle, and relaxed 14 ways through, of which 3 had their minima relaxed in DFT. The minima and tops given here were then relaxed in r²SCAN+rVV10, with every atom free and the cell fixed, the tops by a climbing elastic band. The atom was also dropped into the widest channel, and straight over the potential's best landing, in r²SCAN+rVV10 itself. The path is the lowest over all those hops, which may be joined through copies by symmetry. Hops that looked far lower than the highest weren't climbed. No search was made for a path on which one of the sheet's atoms goes on in the guest's place, so a lower route may exist. Bands were split at their relaxed dips, which then count as stops. The landings and the path were chosen on the coarser k-mesh. In choosing the deepest minimum, one more within 0.15 eV of the lowest was also compared on the finer one.", "lab_check": "The barriers are unchecked, as we found no measured one for a metal's passage through a known opening. Against related measurements, mostly on supported sheets or bulk crystals, r²SCAN+rVV10 missed two of our marks. Taking a top under the free atom's energy plus 0.3 eV as passable, it gave 4 of 5 reported outcomes (3 of them inferred with DFT's help), but not the only one that was blocked, Au at bilayer silica. For K on graphene it gave a binding 46% (0.46 eV) stronger, and a height just over 7% lower, than those on graphite, against marks of 25% and 7%. It met our marks on 6 bond lengths in graphene's holes (1.2% off on average; 4 are EXAFS fits of N-doped carbon powders) and on adatoms' sites and magnetism (5 of 6 right, but not Co's site).", "known_errors": "The search can miss a lower path or minimum. A second one, with other random starts and twice the effort, moved 5 of 58 random cases' barriers by over 0.1 eV: one down by 0.4 eV (53%), and four up by 8 to 14%. Another learned potential led DFT to a barrier over 0.1 eV lower in 2 of 27 (by 4 to 5%), and to such a deeper minimum in 1 of 28 (by 7% of its binding). Cells about twice as large moved 10 barriers by 0.05 eV on average (1.5% of their mean, but 45% of the smallest), and their binding energies by up to 7%, though the cases that depend most on the k-mesh weren't among them. In 4 cases VASP, on the same structures, differed by up to 0.02 eV in the barrier (at most 8%) and up to 0.13 eV in the binding energy (29% of that one).", "definitions": "A minimum counts if the guest has pulled none of the sheet's atoms from its place and lies within 3.9 Å of the defect's axis, or else only where no other was found. A landing is the lowest such one that an atom dropped from that side relaxed into, which can lie within the sheet, or at which the proposed paths stopped at over 2.2 Å from the middle on that side, if the way from there has the same top. A barrier is the path's top over that landing, so it leaves out the energy to get away again afterwards. The binding energy is the free atom's and the empty sheet's, less that of the deepest minimum that counts, which needn't lie on the path. A height is over the sheet's middle plane, as that lies about the atom. The solid metal is fcc Al. Where the atom slides on from such a landing, over humps of under 0.1 eV, to a minimum that still lies over 0.2 Å on its side, that is the landing instead.", "empty_sheet": {"cell": "W27Se50", "unstrained_lattice_constant_A": 3.299, "faces_are_alike": true, "widest_straight_channel_radius_to_the_nuclei_A": 1.65, "cell_moment_muB": {"r²SCAN+rVV10": 0.0, "HSE06+rVV10": 0.0, "rev-vdW-DF2": 0.0, "RPBE": 0.0}, "highest_filled_and_lowest_empty_level_from_the_upper_vacuum_eV": {"r²SCAN+rVV10": [-5.37, -4.51], "HSE06+rVV10": [-5.61, -4.37]}, "about": "This is the lowest form that was found from starts near the plain cut. One whose atoms have hopped to other sites could be lower.", "largest_move_as_the_opening_relaxed_A": 0.38}, "free_atom_moment_muB": {"r²SCAN+rVV10": 1.0, "HSE06+rVV10": 1.0, "rev-vdW-DF2": 1.0, "RPBE": 1.0}, "outcome": "From above the atom can stop at a height of 1.9 Å, but a way that never rises more than 0.1 eV above that leads on to a minimum that is 0.14 eV lower, in r²SCAN+rVV10 on the coarser k-mesh. So that minimum is taken as the landing. In r²SCAN+rVV10 the opening holds the atom 2.3 eV more tightly than the perfect sheet does, so getting away costs more than passing.", "energies": {"barrier_from_above_eV": {"r²SCAN+rVV10": 0.66, "HSE06+rVV10": 0.69, "rev-vdW-DF2": 0.67, "RPBE": 0.69}, "binding_energy_eV": {"r²SCAN+rVV10": 3.28, "HSE06+rVV10": 3.58, "rev-vdW-DF2": 2.82, "RPBE": 2.26}, "top_over_the_free_atom_eV": {"r²SCAN+rVV10": -2.62, "HSE06+rVV10": -2.89, "rev-vdW-DF2": -2.15, "RPBE": -1.57}, "deepest_minimum_over_the_solid_metal_eV": {"r²SCAN+rVV10": 0.45}, "top_over_the_solid_metal_eV": {"r²SCAN+rVV10": 1.12}, "deepest_minimum_over_an_adatom_on_the_perfect_sheet_eV": {"r²SCAN+rVV10": -2.33, "HSE06+rVV10": -2.55, "rev-vdW-DF2": -1.93, "RPBE": -1.88}, "top_over_an_adatom_on_the_perfect_sheet_eV": {"r²SCAN+rVV10": -1.66, "HSE06+rVV10": -1.85, "rev-vdW-DF2": -1.26, "RPBE": -1.19}}, "agreement": {"barrier_from_above": "The 4 functionals span 0.03 eV (5% of r²SCAN+rVV10's value), and agree on the sign.", "binding_energy": "The 4 functionals span 1.32 eV (40% of r²SCAN+rVV10's value), and agree on the sign.", "top_over_the_free_atom": "The 4 functionals span 1.32 eV (50% of r²SCAN+rVV10's value), and agree on the sign."}, "rates": {"about": "log₁₀ of the passages a second of an atom at the upper landing, by Arrhenius's law with an assumed, and not calculated, attempt frequency of 10¹³ per second. It leaves out getting away on the far side, and the atom's leaving by easier ways.", "at_100_C": {"r²SCAN+rVV10": 4.1, "HSE06+rVV10": 3.7, "rev-vdW-DF2": 4.0, "RPBE": 3.7, "spread_in_decades": 0.4}, "at_400_C": {"r²SCAN+rVV10": 8.1, "HSE06+rVV10": 7.8, "rev-vdW-DF2": 8.0, "RPBE": 7.8, "spread_in_decades": 0.2}}, "landing_from_above": {"height_A": 1.4, "nearest_neighbours_A": {"W": [2.48, 2.53, 2.64], "Se": [2.52]}, "guest_hirshfeld_moment_muB": 0.0, "guest_bader_charge_e": 1.41, "sheet_bonds_opened": ["W–W from 2.80 to 3.56 Å"], "largest_move_of_a_sheet_atom_A": 0.72, "cell_moment_muB": {"r²SCAN+rVV10": 1.0, "HSE06+rVV10": 1.0, "rev-vdW-DF2": 1.0, "RPBE": 1.0}, "highest_filled_and_lowest_empty_level_from_the_upper_vacuum_eV": {"r²SCAN+rVV10": [-4.97, -4.41], "HSE06+rVV10": [-5.25, -4.28]}}, "top_of_the_path": {"height_A": 0.96, "nearest_neighbours_A": {"W": [2.47, 2.5, 2.66, 2.97], "Se": [2.49]}, "guest_hirshfeld_moment_muB": 0.05, "guest_bader_charge_e": 1.49, "sheet_bonds_opened": ["W–W from 2.80 to 3.93 Å"], "sheet_bonds_made": ["Se–W from 4.11 to 2.97 Å"], "largest_move_of_a_sheet_atom_A": 1.24, "cell_moment_muB": {"r²SCAN+rVV10": 1.0, "HSE06+rVV10": 1.0, "rev-vdW-DF2": 1.0, "RPBE": 1.0}, "highest_filled_and_lowest_empty_level_from_the_upper_vacuum_eV": {"r²SCAN+rVV10": [-5.21, -4.51], "HSE06+rVV10": [-5.46, -4.37]}, "energy_of_bending_the_sheet_alone_eV": 2.57}, "path": {"about": "From above to below, in r²SCAN+rVV10, without the finer mesh. Energies count from the landing from above, and the images' include the smearing's entropy.", "steps": [{"minimum_eV": 0.0, "height_A": 1.4, "nearest_neighbours_A": {"W": [2.48, 2.53, 2.64], "Se": [2.52]}}, {"hop": "climbed", "top_eV": 0.66, "images_height_A": [1.4, 1.21, 0.96, 0.61, 0.25], "images_eV": [0.0, 0.26, 0.66, 0.56, 0.51], "images_cell_moment_muB": [1.0, 1.0, 1.0, 1.0, 1.0]}, {"minimum_eV": 0.51, "height_A": 0.25, "nearest_neighbours_A": {"W": [2.44, 2.48, 2.62, 2.79], "Se": [2.58, 2.58]}}, {"hop": "climbed", "top_eV": 0.6, "images_height_A": [0.25, -0.54, -0.81, -1.12, -1.4], "images_eV": [0.51, 0.6, 0.45, 0.12, 0.0], "images_cell_moment_muB": [1.0, 1.0, 1.0, 1.0, 1.0]}, {"minimum_eV": 0.0, "height_A": -1.4, "nearest_neighbours_A": {"W": [2.48, 2.53, 2.64], "Se": [2.52]}}], "crosses_this_far_from_the_axis_A": 1.4, "higher_paths_tops_eV": [0.69, 0.75]}, "structures": {"about": "Cartesian positions in Å, from r²SCAN+rVV10, of the guest and of 24 of the sheet's atoms about its way.", "cell": [[14.846, 8.572, 0.0], [-14.846, 8.572, 0.0], [0.0, 0.0, 17.0]], "empty": ["W 4.07 -3.30 0.00", "W 2.13 -0.62 0.00", "Se 3.93 -1.40 1.64", "Se 3.93 -1.40 -1.64", "Se -3.95 1.44 1.66", "Se -3.95 1.44 -1.66", "W -0.66 -0.38 0.00", "W -2.23 2.23 0.00", "W 0.53 2.15 0.00", "Se 2.18 1.26 1.67", "Se 2.18 1.26 -1.67", "Se 0.76 4.10 1.64", "Se 0.76 4.10 -1.64", "W 3.99 2.30 0.00", "W -2.34 -3.18 0.00", "Se -0.73 -4.14 1.66", "Se -0.73 -4.14 -1.66", "W 0.82 -3.04 0.00", "Se 2.39 -4.18 1.64", "Se 2.39 -4.18 -1.64", "Se -4.03 -4.21 1.64", "W -3.93 -0.43 0.00", "Se -2.17 -1.25 1.72", "Se -2.17 -1.25 -1.72"], "landing_from_above": ["Al 0.12 -1.37 1.42", "W 4.13 -3.36 0.04", "W 2.32 -0.80 0.07", "Se 4.07 -1.46 1.71", "Se 4.00 -1.46 -1.64", "Se -4.10 1.48 1.64", "Se -4.09 1.48 -1.69", "W -1.09 0.19 -0.08", "W -2.42 2.34 -0.02", "W 0.56 2.22 0.01", "Se 2.28 1.27 1.65", "Se 2.19 1.17 -1.59", "Se 0.76 4.14 1.67", "Se 0.76 4.11 -1.66", "W 4.01 2.29 0.00", "W -2.32 -3.14 0.02", "Se -0.72 -4.18 1.71", "Se -0.67 -4.11 -1.61", "W 1.06 -3.29 0.07", "Se 2.55 -4.35 1.73", "Se 2.52 -4.28 -1.68", "Se -4.02 -4.19 1.63", "W -4.08 -0.42 -0.03", "Se -2.37 -1.18 1.75", "Se -2.31 -1.22 -1.73"], "top_of_the_path": ["Al -0.12 -1.47 1.09", "W 4.13 -3.38 0.04", "W 2.26 -0.83 0.08", "Se 4.02 -1.47 1.71", "Se 3.95 -1.49 -1.63", "Se -3.92 1.48 1.64", "Se -4.05 1.44 -1.68", "W -1.41 0.54 0.36", "W -2.46 2.65 -0.10", "W 0.50 2.28 -0.02", "Se 2.21 1.27 1.61", "Se 2.16 1.16 -1.58", "Se 0.72 4.16 1.62", "Se 0.75 4.13 -1.71", "W 3.99 2.28 -0.01", "W -2.28 -3.25 0.10", "Se -0.68 -4.32 1.75", "Se -0.67 -4.16 -1.60", "W 1.06 -3.39 0.09", "Se 2.58 -4.39 1.76", "Se 2.53 -4.31 -1.68", "Se -4.04 -4.26 1.66", "W -4.07 -0.50 0.03", "Se -2.45 -1.40 1.95", "Se -2.10 -1.14 -1.44"]}, "run_times": ["relaxation with r²SCAN+rVV10 in our DFT code (3 atoms): 8 s on 8 vCPUs (AMD EPYC).", "starting structures, relaxed by the learned potential PET-MAD-S 1.6 (77 atoms): 65 s on 4 vCPUs (AMD EPYC).", "r²SCAN+rVV10 relaxations in our DFT code, with searches for lower electronic states, 27 runs (77 to 78 atoms): 145 to 709 s each on 16 vCPUs (AMD EPYC, Intel Xeon).", "a search for resting places and paths, by the learned potential PET-MAD-S 1.6 (78 atoms): 1,033 s on 8 vCPUs (AMD EPYC).", "r²SCAN+rVV10 climbing elastic band in our DFT code, with a search for lower electronic states at its top, 7 runs (78 atoms): 645 to 2,380 s each on 16 vCPUs (AMD EPYC).", "single points in our DFT code, with searches for lower electronic states, by r²SCAN+rVV10, rev-vdW-DF2, RPBE, 5 runs (1 to 78 atoms): 148 to 897 s each on 16 vCPUs (AMD EPYC).", "HSE06+rVV10 single point in our DFT code, started from r²SCAN+rVV10's, with searches for lower electronic states, 4 runs (1 to 78 atoms): 21 to 48 s each on one H200.", "single points in our DFT code, with searches for lower electronic states, by r²SCAN+rVV10 (77 atoms): 249 s on 16 vCPUs (AMD EPYC).", "r²SCAN+rVV10 relaxation of the solid metal in our DFT code (1 atoms): 6 s on 8 vCPUs (AMD EPYC)."]}